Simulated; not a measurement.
{"material": "amorphous AlN", "defect": "Se in place of Al", "method": "These results are calculated by density functional theory, in the hybrid HSE06 unless a key names another functional. The film is modelled by 6 periodic cells, with no surface, which were chosen from 12 for a low energy and a wide gap. First the learned potential PET-MAD-S 1.6 quenched them from the melt at about 100 K/ps, with springs to keep hot anions from pairing. r²SCAN then aged each by keeping whichever of over 100 local disturbances lowered it, and r²SCAN+rVV10 relaxed it to zero stress. Plain r²SCAN then relaxed its atoms once more. Each site is a random Al atom of a cell. The film only relaxes about the defect, and isn't melted or annealed with it, so an impurity that was there during growth may be bonded otherwise. Our plane-wave PAW DFT code relaxed each charge at fixed volume and spin, first in r²SCAN (500 eV) from distorted starts and from the neighbouring charges' structures, and then in HSE06 (450 eV) from the best of those, and at some sites also from the bond that two holes make in the cell with nothing added, at the k-point (¼, ¼, ¼), with Γ too for the band edges. Spin–orbit coupling and zero-point motion are left out. Charged cells have Kumagai and Oba's correction, and vertical levels that of Gake et al., both in our own code, with the film's dielectric constants from perturbation theory in r²SCAN, at Γ in one to three of its cells. A carrier that is trapped away from the defect gets a point charge of its own, even in a neutral cell. Where such a neutral has one pair and no spin, the defect's point charge is shifted by the dipole of the ions' moves. With a distant carrier the correction is rough, and can be off by more than the error stated below.", "known_error": "In our tests, mostly on vacancies, H and main-group guests in oxides and nitrides, a site's thermodynamic level in HSE06 moved by 0.05 eV in VASP at the same structures (root mean square), by 0.2 in a cell four times as large, and by 0.2 with 60% more starts, which moved a mean of six sites by 0.1. Most hardly moved, and a few by 1 eV or more. Those starts moved HSE06's vertical levels by 0.4 eV, and formation energies in both HSE06 and r²SCAN by 0.2, apart from two sites in Si₃N₄. Where we compared them, HSE06's gaps of such cells lay from about 1.5 eV under measured ones (SiO₂ and AlN) to about 1 over (Nb₂O₅), so whether a level near an edge is in a real film's gap isn't settled.", "check_against_measurements": "We found no measured level of an identified defect in an amorphous nitride. In HSE06, eleven vertical levels in amorphous oxides were 0.9 eV from measured absorption, photoemission and detrapping energies (root mean square), which misses our bar of 0.6, though an absorption also has the attraction that these leave out. The error in a change was 1.2 eV, against 2.1 for predicting none. HSE06's thermodynamic levels in two silicate glasses failed against redox potentials in melts: under 80% of pairs were in order, and changes were worse than predicting none. A melt compensates each charge and these cells don't, and the errors follow the defect's charge, by about 1 eV for each unit.", "definitions": "A level is the Fermi level at which two relaxed charges are equal in energy, whatever barrier lies between them. A vertical level keeps the atoms of its first charge, and has no attraction between electron and hole. Each method's edges are its own highest filled and lowest empty levels of the same cell with nothing added. They can be tail states, and they and the film's own traps can lie on the miscoordinated atoms that a fast quench leaves. U is the level at which a charge gains an electron less that at which it loses one. It is given only at sites where every carrier is on or beside the defect, and the spin on the Se changes in both steps with no bond between anions made or broken, so its mean needn't be the difference of the mean levels. A carrier counts as spread if under about half of it lies in a sphere of 15 atoms' volume. So small a cell can't hold a shallow, hydrogen-like state. A state with no unpaired electron is spin-restricted. Some vertical levels' final states were also tried with two unpaired electrons, of parallel or opposed spins, and the lowest that is on or beside the defect counts. Each method has its own state of each charge, which is the lowest that it found before any correction, except that one with a spread carrier has to be 0.7 eV lower to count, and one with a carrier trapped elsewhere 0.5 eV. Charges that weren't tried can be lower, as the film itself can trap further carriers. A bond is any contact within 0.45 Å of the covalent radii's sum that no third atom bridges at over 80°. But two cations, or two anions, that have two N or O neighbours in common count as bonded only if they share a filled orbital near the gap. Formation energies have the Fermi level at the method's own valence edge, and exchange atoms with trigonal Se and fcc Al. They leave out what the glass itself gained, where undoing the defect shows a gain. If the Se held all the change, its formal valence would be the charge plus 3.", "charges_tried": ["+3", "+2", "+1", "0"], "sites": 6, "levels": [{"charges": "+3/+2", "above_valence_edge_in_hse06_ev": {"mean": 0.52, "standard_deviation": 0.37, "sites": 6}, "below_conduction_edge_in_hse06_ev": {"mean": 3.0, "standard_deviation": 0.37, "sites": 6}, "above_valence_edge_by_site_in_hse06_ev": [0.57, 0.55, 0.26, 0.42, 0.11, 1.19], "above_valence_edge_where_all_carriers_are_on_or_beside_the_defect_in_hse06_ev": {"mean": 0.31, "standard_deviation": 0.23, "sites": 3}, "above_valence_edge_in_r2scan_ev": {"mean": -0.35, "standard_deviation": 0.18, "sites": 6}, "notes_on_hse06": ["At 3 of the 6 sites the spin changes on the atoms beside the Se, and hardly on the Se itself.", "At 2 of the 6 sites a carrier lies mainly on the film's atoms beyond the defect's first neighbours at charge +3, in a trap that the film has anyway or that the defect made.", "At 1 of the 6 sites a carrier lies mainly on the film's atoms beyond the defect's first neighbours at charge +3 and +2, in a trap that the film has anyway or that the defect made."]}, {"charges": "+2/+1", "above_valence_edge_in_hse06_ev": {"mean": 0.27, "standard_deviation": 0.5, "sites": 6}, "below_conduction_edge_in_hse06_ev": {"mean": 3.25, "standard_deviation": 0.5, "sites": 6}, "above_valence_edge_by_site_in_hse06_ev": [0.26, -0.08, 0.72, 0.84, 0.37, -0.51], "above_valence_edge_where_all_carriers_are_on_or_beside_the_defect_in_hse06_ev": {"mean": 0.15, "standard_deviation": 0.47, "sites": 5}, "above_valence_edge_in_r2scan_ev": {"mean": -0.32, "standard_deviation": 0.44, "sites": 6}, "notes_on_hse06": ["At 5 of the 6 sites the spin changes on the atoms beside the Se, and hardly on the Se itself.", "At 2 of the 6 sites it lies below the valence edge, so charge +2 is at best metastable.", "At 1 of the 6 sites a carrier lies mainly on the film's atoms beyond the defect's first neighbours at charge +2, in a trap that the film has anyway or that the defect made."]}, {"charges": "+1/0", "above_valence_edge_in_hse06_ev": {"mean": 1.5, "standard_deviation": 0.41, "sites": 6}, "below_conduction_edge_in_hse06_ev": {"mean": 2.02, "standard_deviation": 0.47, "sites": 6}, "above_valence_edge_by_site_in_hse06_ev": [1.71, 1.57, 1.43, 0.71, 1.8, 1.79], "above_valence_edge_in_r2scan_ev": {"mean": 0.81, "standard_deviation": 0.37, "sites": 6}}, {"charges": "+3/+1", "above_valence_edge_in_hse06_ev": {"mean": 0.39, "standard_deviation": 0.15, "sites": 6}, "below_conduction_edge_in_hse06_ev": {"mean": 3.12, "standard_deviation": 0.15, "sites": 6}, "above_valence_edge_by_site_in_hse06_ev": [0.41, 0.23, 0.49, 0.63, 0.24, 0.34], "above_valence_edge_where_all_carriers_are_on_or_beside_the_defect_in_hse06_ev": {"mean": 0.38, "standard_deviation": 0.13, "sites": 3}, "above_valence_edge_in_r2scan_ev": {"mean": -0.33, "standard_deviation": 0.2, "sites": 6}, "notes_on_hse06": ["At 3 of the 6 sites a carrier lies mainly on the film's atoms beyond the defect's first neighbours at charge +3, in a trap that the film has anyway or that the defect made."]}, {"charges": "+2/0", "above_valence_edge_in_hse06_ev": {"mean": 0.88, "standard_deviation": 0.19, "sites": 6}, "below_conduction_edge_in_hse06_ev": {"mean": 2.63, "standard_deviation": 0.24, "sites": 6}, "above_valence_edge_by_site_in_hse06_ev": [0.99, 0.74, 1.08, 0.78, 1.09, 0.64], "above_valence_edge_where_all_carriers_are_on_or_beside_the_defect_in_hse06_ev": {"mean": 0.91, "standard_deviation": 0.2, "sites": 5}, "above_valence_edge_in_r2scan_ev": {"mean": 0.24, "standard_deviation": 0.18, "sites": 6}, "notes_on_hse06": ["At 1 of the 6 sites a carrier lies mainly on the film's atoms beyond the defect's first neighbours at charge +2, in a trap that the film has anyway or that the defect made."]}], "vertical_levels": [{"from_charge": "+3", "to_charge": "+2", "above_valence_edge_in_hse06_ev": {"mean": 2.11, "standard_deviation": 0.37, "sites": 2}, "below_conduction_edge_in_hse06_ev": {"mean": 1.29, "standard_deviation": 0.34, "sites": 2}, "above_valence_edge_by_site_in_hse06_ev": [null, null, 2.37, null, 1.86, null], "notes_on_hse06": ["At 4 of the 6 sites there is no value, as a carrier lay away from the defect, the orbital nearest the gap wasn't the defect's, the changed state wasn't found on it, or a calculation failed. Any mean leaves such sites out."]}, {"from_charge": "+2", "to_charge": "+1", "above_valence_edge_in_hse06_ev": {"mean": 1.19, "standard_deviation": 0.24, "sites": 5}, "below_conduction_edge_in_hse06_ev": {"mean": 2.31, "standard_deviation": 0.33, "sites": 5}, "above_valence_edge_by_site_in_hse06_ev": [0.98, 1.24, 1.58, null, 1.14, 1.0], "notes_on_hse06": ["At 1 of the 6 sites there is no value, as a carrier lay away from the defect, the orbital nearest the gap wasn't the defect's, the changed state wasn't found on it, or a calculation failed. Any mean leaves such sites out."]}, {"from_charge": "+1", "to_charge": "0", "above_valence_edge_in_hse06_ev": {"mean": 3.32, "standard_deviation": 0.56, "sites": 6}, "below_conduction_edge_in_hse06_ev": {"mean": 0.19, "standard_deviation": 0.59, "sites": 6}, "above_valence_edge_by_site_in_hse06_ev": [3.7, 3.48, 3.7, 2.23, 3.32, 3.53], "notes_on_hse06": ["At 2 of the 6 sites it lies within the conduction band."]}, {"from_charge": "0", "to_charge": "+1", "above_valence_edge_in_hse06_ev": {"mean": -0.02, "standard_deviation": 0.18, "sites": 6}, "below_conduction_edge_in_hse06_ev": {"mean": 3.54, "standard_deviation": 0.27, "sites": 6}, "above_valence_edge_by_site_in_hse06_ev": [-0.06, -0.1, 0.14, -0.32, 0.11, 0.1], "notes_on_hse06": ["At 3 of the 6 sites it lies within the valence band."]}], "states_in_hse06": [{"charge": "+3", "sites_by_where_its_carriers_lie": {"on or beside the defect": 3, "some trapped elsewhere in the film": 3}, "sites_where_it_is_the_lowest_of_the_charges_tried_somewhere_in_the_gap": 6, "sites_by_unpaired_electrons": {"0": 6}, "sites_with_a_new_bond_between_anions": {"N–N": 4}, "the_guests_spin_and_bonds_are_of": "the 3 of these sites with no carrier elsewhere", "bonds_of_the_added_Se": {"N": {"mean_number": 3.7, "mean_length_angstrom": 1.8}}, "formation_energy_in_r2scan_ev": {"mean": 6.07, "standard_deviation": 0.45, "sites": 6}}, {"charge": "+2", "sites_by_where_its_carriers_lie": {"on or beside the defect": 5, "some trapped elsewhere in the film": 1}, "sites_where_it_is_the_lowest_of_the_charges_tried_somewhere_in_the_gap": 3, "sites_by_unpaired_electrons": {"1": 6}, "sites_by_element_with_most_spin": {"N": 6}, "sites_with_a_new_bond_between_anions": {"N–N": 1}, "the_guests_spin_and_bonds_are_of": "the 5 of these sites with no carrier elsewhere", "spin_on_the_added_Se_where_the_state_has_unpaired_electrons": {"mean": 0.07, "standard_deviation": 0.02, "sites": 5}, "bonds_of_the_added_Se": {"N": {"mean_number": 3.0, "mean_length_angstrom": 1.83}, "Al": {"mean_number": 0.4, "mean_length_angstrom": 2.77}}, "formation_energy_in_r2scan_ev": {"mean": 5.72, "standard_deviation": 0.43, "sites": 6}}, {"charge": "+1", "sites_by_where_its_carriers_lie": {"on or beside the defect": 6}, "sites_where_it_is_the_lowest_of_the_charges_tried_somewhere_in_the_gap": 5, "sites_by_unpaired_electrons": {"0": 6}, "bonds_of_the_added_Se": {"N": {"mean_number": 3.0, "mean_length_angstrom": 1.87}, "Al": {"mean_number": 0.3, "mean_length_angstrom": 2.67}}, "formation_energy_in_r2scan_ev": {"mean": 5.4, "standard_deviation": 0.55, "sites": 6}}, {"charge": "0", "sites_by_where_its_carriers_lie": {"on or beside the defect": 6}, "sites_where_it_is_the_lowest_of_the_charges_tried_somewhere_in_the_gap": 6, "sites_by_unpaired_electrons": {"1": 6}, "sites_by_element_with_most_spin": {"N": 5, "Se": 1}, "spin_on_the_added_Se_where_the_state_has_unpaired_electrons": {"mean": 0.35, "standard_deviation": 0.07, "sites": 6}, "bonds_of_the_added_Se": {"N": {"mean_number": 2.0, "mean_length_angstrom": 1.86}, "Al": {"mean_number": 0.7, "mean_length_angstrom": 2.73}}, "formation_energy_in_r2scan_ev": {"mean": 6.21, "standard_deviation": 0.61, "sites": 6}}], "film": {"cells": 6, "atoms_in_a_cell": {"Al": 54, "N": 54}, "atoms_of_all_its_cells_by_number_of_bonds_in_r2scan": {"Al": {"3": 6, "4": 301, "5": 17}, "N": {"3": 14, "4": 291, "5": 19}}, "density_in_r2scan_rvv10_g_per_cm3": 3.12, "static_dielectric_constant_in_r2scan": 9.81, "electronic_dielectric_constant_in_r2scan": 4.37, "gap_in_hse06_ev": 3.52, "gap_in_r2scan_ev": 2.77, "cells_found_to_trap_one_hole_stably_with_nothing_added_in_hse06": "6 of 6", "level_of_that_hole_above_valence_edge_in_hse06_ev": {"mean": 0.6, "standard_deviation": 0.09, "sites": 6}, "cells_found_to_trap_one_electron_stably_with_nothing_added_in_hse06": "5 of 6", "level_of_that_electron_above_valence_edge_in_hse06_ev": {"mean": 3.32, "standard_deviation": 0.23, "sites": 6}}, "run_times": ["a batch of r²SCAN relaxations in our DFT code, 119 runs (108 atoms): 9 to 659 s each on 16 vCPUs (AMD EPYC, Intel Xeon).", "a batch of r²SCAN single points in our DFT code, 6 runs (108 atoms): 7 to 10 s each on 16 vCPUs (AMD EPYC).", "a batch of HSE06 relaxations in our DFT code, 40 runs (108 atoms): 36 to 513 s each on 16 vCPUs (AMD EPYC).", "a batch of HSE06 single points in our DFT code, 12 runs (108 atoms): 16 to 359 s each on 16 vCPUs (AMD EPYC).", "a further HSE06 single point in our DFT code (108 atoms): 288 s on 16 vCPUs (Intel Xeon).", "a further r²SCAN relaxation in our DFT code, 13 runs (108 atoms): 108 to 696 s each on 4 vCPUs (Intel Xeon).", "a further HSE06 relaxation in our DFT code, 6 runs (108 atoms): 65 to 413 s each on 16 vCPUs (Intel Xeon).", "a further r²SCAN relaxation in our DFT code, 2 runs (108 atoms): 49 to 64 s each on 16 vCPUs (Intel Xeon).", "a further HSE06 relaxation in our DFT code, 3 runs (108 atoms): 231 to 643 s each on 8 vCPUs (Intel Xeon).", "a further r²SCAN relaxation in our DFT code, 2 runs (108 atoms): 51 to 65 s each on 8 vCPUs (Intel Xeon).", "a further r²SCAN relaxation in our DFT code, 2 runs (108 atoms): 50 to 51 s each on 5 vCPUs (Intel Xeon).", "a further r²SCAN relaxation in our DFT code (108 atoms): 110 s on 6 vCPUs (Intel Xeon)."]}